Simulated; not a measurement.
{"material": "amorphous Ge₃₂Sb₃₂Se₃₆", "nominal_atomic_percent": {"Ge": 32.0, "Sb": 32.0, "Se": 36.0}, "how_its_cells_were_made": "A learned potential (a NEP) cooled 6 melts of about 100 atoms (starting temperature 1200 K) at 0.7 K/ps, under 0.3 GPa, and another, PET-MAD, annealed them. VASP, in r²SCAN+rVV10 without spin, then relaxed each glass's atoms and volume at 0 K. The melts were cooled under a load, which was chosen to bring six trial glasses near their measured densities. So fast a quench leaves more disorder than a real glass has, and the composition may really crystallise or unmix.", "cell": "Number 2 of 6. One cell's values scatter about the glass's.", "atoms_in_the_cell": {"Ge": 32, "Sb": 32, "Se": 36}, "structure": {"method": "A learned potential's quench, last relaxed in r²SCAN+rVV10 by our DFT code.", "cubic_cell_side_angstrom": 14.273, "positions_angstrom": {"Ge": [[6.27, 9.35, 5.86], [10.07, 1.6, 8.4], [1.53, 1.18, 12.43], [1.0, 12.0, 14.07], [7.86, 9.63, 13.41], [0.41, 1.12, 7.02], [11.48, 0.88, 1.33], [2.88, 3.28, 12.09], [9.71, 11.18, 13.11], [10.43, 10.83, 10.84], [13.45, 10.14, 13.26], [13.87, 7.1, 4.61], [6.23, 10.5, 9.48], [6.33, 2.67, 7.71], [5.1, 7.37, 3.39], [5.93, 6.92, 10.55], [3.11, 5.56, 13.09], [3.79, 13.77, 9.21], [13.98, 6.2, 14.11], [2.66, 3.36, 9.63], [6.9, 5.86, 6.48], [9.16, 1.49, 2.15], [12.62, 3.05, 1.66], [4.0, 1.79, 8.32], [1.08, 6.37, 8.01], [3.34, 5.38, 1.24], [4.68, 12.88, 6.92], [9.54, 12.75, 9.52], [13.78, 7.33, 2.1], [5.47, 2.43, 0.21], [9.43, 8.71, 10.03], [12.63, 2.05, 5.84]], "Sb": [[11.57, 3.19, 12.09], [2.39, 12.33, 5.49], [5.83, 4.65, 1.79], [13.28, 7.63, 10.36], [11.01, 0.08, 4.87], [13.95, 3.54, 13.69], [10.3, 7.95, 5.83], [1.16, 13.74, 9.79], [0.82, 0.55, 3.42], [4.03, 9.61, 12.92], [7.74, 14.01, 3.62], [4.13, 14.09, 11.91], [11.64, 0.41, 12.97], [14.17, 9.99, 2.16], [1.84, 0.21, 0.66], [10.69, 4.87, 1.85], [14.0, 9.78, 5.06], [14.1, 3.26, 3.82], [7.65, 14.21, 10.75], [0.16, 12.75, 7.26], [7.67, 4.66, 8.86], [8.11, 2.23, 14.1], [11.15, 7.88, 1.57], [9.5, 4.64, 13.52], [8.46, 12.3, 7.12], [8.15, 0.86, 6.69], [8.89, 13.79, 13.3], [12.72, 13.32, 2.85], [7.68, 10.16, 3.03], [4.22, 3.34, 3.81], [4.68, 14.18, 0.88], [4.85, 0.47, 3.67]], "Se": [[8.15, 7.75, 11.88], [3.22, 5.48, 8.67], [2.53, 11.69, 12.08], [5.33, 6.38, 12.93], [12.8, 10.84, 10.91], [4.87, 7.22, 5.99], [10.94, 9.42, 3.82], [8.81, 2.3, 10.36], [11.38, 3.33, 7.46], [6.47, 3.65, 5.49], [2.65, 1.77, 6.3], [11.93, 5.96, 5.4], [7.46, 8.38, 1.1], [2.2, 3.39, 1.84], [9.32, 3.46, 3.51], [8.26, 6.83, 4.66], [5.25, 2.64, 12.01], [2.24, 9.71, 5.62], [2.26, 10.74, 1.46], [4.33, 9.01, 10.39], [0.57, 8.64, 8.46], [0.46, 2.1, 9.34], [10.91, 7.06, 9.28], [10.92, 12.15, 6.21], [13.77, 5.24, 9.34], [2.81, 7.28, 2.54], [11.46, 14.17, 9.33], [4.72, 10.48, 7.5], [5.11, 9.93, 3.59], [7.59, 12.32, 1.6], [11.46, 10.71, 0.35], [1.42, 7.2, 12.64], [1.37, 5.89, 5.7], [11.96, 7.03, 13.19], [6.11, 11.16, 12.93], [7.71, 8.72, 8.39]]}}, "density": {"method": "The volume that VASP's r²SCAN+rVV10 gave after the learned potential's quench.", "known_error": "It was about 4% under the measured density in 32 chalcogenide glasses and films.", "g_per_cm3": 5.18}, "thermal_conductivity": {"method": "Calculated by the harmonic theory of Allen and Feldman, in r²SCAN+rVV10 without spin, by our plane-wave PAW DFT code. That relaxed the cell's atoms again at its volume, to 0.003 eV/Å, and found its force constants by perturbation theory, at 300 eV and Γ. They were interpolated to 4×4×4 wavevectors, with the long-ranged forces of the Born charges. A mode's diffusivity sums its couplings to the others by the heat flux, and we gave that sum's delta function a Gaussian's standard deviation of 0.38 meV, which is four spacings of the lower half of the modes. The modes have Bose–Einstein statistics, and the structure is frozen at every temperature. Anharmonicity, the long free paths of sound waves, any electrons' heat and a film's interfaces are left out.", "known_error": "It usually reads low, and it failed its check on changes. For about 35 chalcogenide glasses and films at room temperature, it gave a median of about 0.75 of the measured value, and 0.6 to 1.15 for eight in ten. Most bulk selenides read about 0.7, as did Ge₂Sb₂Te₅, the best-measured film, while one laboratory's films and two Te-rich glasses mostly read high. It followed the changes among bulk Ge–Ga–Se glasses, but among like tellurides it did worse than assuming none. Other temperatures are unchecked, and many such glasses soften or crystallise below 600 K.", "at_300_k_w_per_m_k": 0.171, "along_x_y_and_z_at_300_k_w_per_m_k": [0.173, 0.163, 0.178], "by_temperature_w_per_m_k": {"100 K": 0.157, "150 K": 0.165, "200 K": 0.169, "250 K": 0.17, "300 K": 0.171, "400 K": 0.172, "500 K": 0.173, "600 K": 0.173}}, "dielectric_response": {"method": "Perturbation theory in r²SCAN+rVV10 by our DFT code, on one shifted k-point, with the ions' part from the harmonic modes at Γ. One soft mode can dominate that part in a cell.", "known_error": "These weren't checked against measurements, and defect levels in a quenched cell's gap can inflate them. In 99 chalcogenide cells the electronic constant was a median 6% above that of a method in VASP, and the static one 9%. In this cell, the program warned that the k-points may be too few for this response.", "electronic_dielectric_constant": 17.3, "static_dielectric_constant": 34.8, "mean_born_charges_e": {"Ge": 1.47, "Sb": 0.91, "Se": -2.11}}, "run_times": ["r²SCAN+rVV10 relaxation, perturbation theory with a field and Allen–Feldman sums in our DFT code (100 atoms): 1,211 s on 16 vCPUs (AMD EPYC)."]}